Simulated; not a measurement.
{"formula": "AlCr4Se8", "space_group": "F-43m", "property": "magnetic moments under pressure", "method": {"name": "r²SCAN, from cells of slightly less and more volume with the shape and atoms relaxed, at 0 K", "program": "dft", "known_error": "In our tests of r²SCAN on three strongly magnetic metals, the net moment's fall with pressure was within 12% of the measured one in two of them, but three times too small in YFe₂, and in 29 crystals whose d ln m/d ln V was 1 or more, another meta-GGA found no magnetic order in half, and typically differed by a factor of two in the rest."}, "notes": ["The remaining notes are on the crystal's structure and ground state.", "Without a U, r²SCAN can turn an insulating sulfide or selenide with moments into a metal, as r²SCAN did GaV₄S₈ in our tests, though most such metals had no gap in HSE06 either.", "r²SCAN can give a metal moments that are too large, or that the real one lacks, and can choose the wrong order."], "caution": "Some of these results are doubtful; see the notes after them.", "structure": {"cell": {"a": 10.41}, "sites": [["Al", "4a", 0, 0, 0], ["Cr", "16e", 0.3824, 0.3824, 0.3824], ["Se", "16e", 0.1334, 0.1334, 0.1334], ["Se", "16e", 0.6201, 0.6201, 0.6201]], "relaxed_in": "r²SCAN", "starting_structure": "a calculated one, made by putting other elements into a structure from the Materials Project or the Crystallography Open Database and relaxing it with the learned potential PET-OMat"}, "values": {"log_moment_slope_with_log_volume": 0.55, "hydrostatic_bulk_modulus_GPa": 57.6}, "ground_state": {"method": "r²SCAN", "program": "dft", "energy_above_hull_meV_per_atom": 11, "magnetic_order": "ferromagnetic"}, "notes_on_the_results": {"notes": ["With 2% less and more volume (steps of 0.02 in ln V), and the shape and atoms relaxed, in the same magnetic order, the pressure changes by +1.21 and −1.10 GPa, which is a bulk modulus of 57.6 GPa.", "The integral of the spin density's size, which is 1.12 μB per atom, changes by −1.10% when squeezed and by +1.12% when stretched, so d ln m/d ln V is 0.55. The net moment doesn't change.", "Its elastic constants didn't settle whether the structure is mechanically stable, and these results are for it with its symmetry kept.", "The remaining notes are on the crystal's structure and ground state.", "The ground state's Fermi level lies about 0.1 eV below a gap of about 0.7 eV, with 1 hole between them for every 13 atoms."]}, "run_times": {"this_property": ["r²SCAN relaxation in a fixed cell, 3 runs (13 atoms, 7×7×7 k-mesh, spin-polarised): from 29 s (1 step) to 54 s (5 steps) on 16 vCPUs (AMD EPYC), summing to 2.2 min."]}}